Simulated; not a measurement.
{"formula": "Mo2Sb2O11", "space_group": "R-3m", "property": "large polarons", "method": {"name": "r²SCAN+rVV10, by Fröhlich's model and Feynman's solution of it, from the band masses, the Born charges and the vibrations at Γ, with the response to a field in r²SCAN", "program": "dft", "known_error": "In our tests on six simple semiconductors and halides, the electrons' coupling lay within 20% of the value that follows from measurements in five (listed by Devreese, arXiv:cond-mat/0004497) and was half of it in CuCl (whose measured phonon we took from memory), and holes, edges of d or f bands and compounds of Pb, Bi or Po weren't tested."}, "notes": ["Spin–orbit coupling is left out. Where an edge is made of the levels of Sb, other than s levels, it can change that carrier's mass severalfold, and the other values change with the mass.", "Masses are in electron masses, at the polar phonons' energy from each band edge, and α is the Fröhlich coupling. The model leaves out short-range forces, which can trap a carrier whatever its α.", "Here k is in the reciprocal vectors of the cell that is given.", "The remaining notes are on the crystal's structure and ground state.", "The gap in r²SCAN+rVV10 is typically 20 to 30% too narrow, by our tests."], "caution": "Some of these results are doubtful; see the notes after them.", "values": {"electron_frohlich_coupling": null, "electron_polaron_binding_meV": null, "electron_polaron_mass_m_e": null, "hole_frohlich_coupling": null, "hole_polaron_binding_meV": null, "hole_polaron_mass_m_e": null, "mean_longitudinal_polar_phonon_meV": null}, "structure": {"cell": {"a": 5.604, "c": 24.797}, "sites": [["Mo", "6c", 0, 0, 0.3858], ["Sb", "6c", 0, 0, 0.1273], ["O", "6c", 0, 0, 0.3174], ["O", "9d", 0.5, 0, 0.5], ["O", "18h", 0.1592, 0.8408, 0.0756]], "relaxed_in": "r²SCAN+rVV10", "starting_structure": "a calculated one from the Open Quantum Materials Database"}, "ground_state": {"method": "r²SCAN+rVV10", "program": "dft", "energy_above_hull_meV_per_atom": 69, "magnetic_order": "none"}, "notes_on_the_results": {"notes": ["A vibration at Γ is imaginary, at 138i cm⁻¹, so the crystal would distort. That vibration's kinetic energy is 100% O.", "ε∞ is 3.59. What follows is for the undistorted crystal, and leaves out any vibration that stays imaginary with the long wave's own field. By the others, 1/ε∞ − 1/ε₀, as a mean over directions, is 0.164. The longitudinal polar modes that screen most lie between 34 and 126 meV. One mean stands for them only roughly. Of all this, only ε∞ counts as a value.", "Electrons, at Γ: the conductivity mass is 0.96, and α uses ⟨√m⟩² = 1.2. Summed over the polar modes, α is 2.65, and with a mean phonon of 66 meV the length √(ħ/2mω) is 6.8 Å. The polaron is bound by 182 meV, and its mass is 2.6. With the band's anisotropy, the coupling is taken to add to the polaron's mass as α = 4.20 would in a round band. By direction and band, the masses run from about 0.56 to 11 or more, so one mass stands for them only roughly. None of these numbers for the electrons counts as a value, since the crystal would distort, and since in r²SCAN+rVV10 another valley at the zone-boundary point k = (0, 0, 1.5), or a flat stretch of the band, lies within 0.05 eV of their edge, and the model leaves that out.", "Holes, at the zone-boundary point k = (0, 0, 1.5): the conductivity mass is 3.2, and α uses ⟨√m⟩² = 4.0. Summed over the polar modes, α is 4.84, and with a mean phonon of 66 meV the length √(ħ/2mω) is 3.8 Å. The polaron is bound by 343 meV, and its mass is 36. With the band's anisotropy, the coupling is taken to add to the polaron's mass as α = 6.68 would in a round band. By direction and band, the masses run from about 1.9 to 23 or more, so one mass stands for them only roughly. The polaron's mass is unsure, since at so strong a coupling it rises steeply with any error in α, and the carrier may trap itself. None of these numbers for the holes counts as a value, since the crystal would distort."]}, "run_times": {"this_property": ["r²SCAN+rVV10 finite-difference Γ-point phonons with their ground state (15 atoms, 108 k-points): 2.5 min on 16 vCPUs (Intel Xeon).", "r²SCAN DFPT permittivity and Born charges with their ground state (15 atoms, 108 k-points, further k-points of its own for the field's response): 16 s on 16 vCPUs (AMD EPYC).", "r²SCAN+rVV10 single point with band energies, 2 runs (15 atoms, 49 k-points, bands at 56 k-points): 3 to 5 s each on 16 vCPUs.", "r²SCAN+rVV10 single point with band energies, 2 runs (15 atoms, 49 k-points, bands at 3 k-points): 9 to 10 s each on 4 vCPUs (Intel Xeon).", "Together these used 47 vCPU-minutes."]}}